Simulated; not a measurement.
{"material": "amorphous Ti₆₀Pb₄₀ oxide", "nominal_atomic_percent": {"O": 61.54, "Pb": 15.38, "Ti": 23.08}, "how_its_cells_were_made": "The learned potential PET-MAD-S 1.6 cooled 6 melts of about 100 atoms (starting temperature 3100 to 3700 K) at 69 to 81 K/ps, with its pressure corrected to DFT's, to 45% of their starting temperature, and then to 300 K in a few ps. VASP, in r²SCAN+rVV10 without spin, then relaxed each glass's atoms and volume at 0 K. Springs kept the hot anions from pairing. So fast a quench leaves more disorder than a real glass has, and the composition may really crystallise or unmix.", "cell": "Number 1 of 6. One cell's values scatter about the glass's.", "atoms_in_the_cell": {"O": 61, "Pb": 15, "Ti": 23}, "structure": {"method": "A learned potential's quench, last relaxed in r²SCAN+rVV10 by our DFT code.", "cubic_cell_side_angstrom": 11.335, "positions_angstrom": {"O": [[6.11, 9.78, 2.18], [6.32, 8.63, 5.78], [7.33, 2.36, 10.43], [3.8, 7.51, 6.38], [3.21, 5.78, 8.56], [4.79, 3.15, 9.94], [4.64, 6.04, 10.92], [8.04, 6.13, 6.56], [4.66, 7.37, 2.1], [11.13, 10.33, 4.5], [1.73, 1.15, 7.0], [10.95, 7.45, 10.3], [9.74, 1.73, 0.44], [5.81, 8.28, 11.27], [2.21, 7.26, 0.4], [6.85, 6.99, 3.43], [0.49, 3.63, 6.51], [6.19, 1.54, 8.19], [10.53, 2.99, 8.9], [4.73, 1.99, 3.05], [0.2, 10.21, 7.16], [0.94, 0.4, 1.91], [7.26, 6.2, 0.85], [11.33, 6.23, 4.63], [3.31, 11.22, 2.62], [8.08, 3.42, 7.72], [2.08, 8.49, 9.0], [3.26, 2.39, 5.07], [7.22, 0.77, 2.64], [3.23, 4.72, 6.11], [10.04, 1.35, 6.63], [2.5, 0.98, 11.07], [7.9, 3.32, 1.88], [5.8, 5.82, 5.61], [6.6, 3.3, 5.09], [9.03, 0.8, 9.29], [10.0, 1.93, 3.34], [9.5, 4.27, 5.63], [9.53, 11.07, 2.15], [7.38, 10.41, 7.87], [7.43, 10.65, 10.98], [2.53, 10.06, 5.63], [8.0, 7.69, 9.9], [3.7, 9.61, 0.42], [9.39, 4.31, 11.05], [1.08, 1.17, 4.39], [6.92, 5.0, 9.75], [0.97, 9.89, 0.01], [5.27, 11.08, 4.56], [5.62, 7.04, 8.44], [9.81, 5.5, 2.36], [10.62, 6.89, 7.26], [2.26, 2.93, 2.41], [8.16, 10.33, 4.48], [5.32, 10.83, 9.68], [8.35, 8.61, 1.8], [5.61, 4.28, 7.56], [2.24, 4.38, 10.81], [9.06, 7.62, 4.83], [2.58, 3.25, 8.33], [5.25, 0.62, 0.81]], "Pb": [[10.51, 7.59, 2.96], [4.2, 8.96, 4.39], [0.97, 4.87, 8.82], [9.28, 9.62, 6.36], [11.26, 4.02, 3.97], [9.28, 9.32, 11.03], [5.13, 9.12, 7.74], [5.63, 2.86, 0.9], [3.73, 1.19, 9.0], [1.47, 8.08, 6.9], [9.37, 6.09, 9.19], [1.06, 2.67, 0.55], [4.59, 4.19, 4.17], [0.07, 0.51, 8.73], [6.88, 0.91, 5.72]], "Ti": [[7.93, 10.28, 2.76], [6.47, 3.32, 8.92], [9.17, 2.46, 10.24], [4.33, 5.91, 7.0], [3.73, 4.74, 9.96], [6.62, 7.69, 1.81], [9.97, 3.0, 7.06], [2.72, 1.58, 3.45], [9.91, 6.2, 5.81], [6.41, 6.73, 10.06], [2.22, 3.0, 6.57], [3.98, 7.65, 0.52], [8.78, 1.66, 2.05], [2.3, 10.89, 0.81], [5.21, 0.27, 2.8], [8.57, 4.91, 1.21], [7.11, 7.18, 5.22], [1.21, 8.24, 10.53], [7.1, 4.44, 6.37], [7.2, 0.22, 9.19], [1.15, 11.11, 5.81], [5.63, 10.32, 0.05], [11.07, 0.3, 3.25]]}}, "density": {"method": "The volume that VASP's r²SCAN+rVV10 gave after the learned potential's quench.", "known_error": "It was 4% from the measured density (root mean square) in 45 oxide glasses and dense films.", "g_per_cm3": 5.91}, "thermal_conductivity": {"method": "Calculated by the harmonic theory of Allen and Feldman, in r²SCAN+rVV10 without spin, by our plane-wave PAW DFT code. That relaxed the cell's atoms again at its volume, to 0.003 eV/Å, and found its force constants by perturbation theory, at 500 eV and Γ. They were interpolated to 4×4×4 wavevectors, with the long-ranged forces of the Born charges. A mode's diffusivity sums its couplings to the others by the heat flux, and we gave that sum's delta function a Gaussian's standard deviation of 1 meV, which is four spacings of the lower half of the modes. The modes have Bose–Einstein statistics, and the structure is frozen at every temperature. Anharmonicity, the long free paths of sound waves, any electrons' heat and a film's interfaces are left out.", "known_error": "It usually reads low, and it failed its check on films. For about 55 bulk oxide glasses at room temperature, it gave a median 0.8 of the measured value, and 0.65 to 1.1 for eight in ten. About a quarter of those were measured as diffusivities, which we multiplied by our own heat capacities. For 19 oxide and nitride films the median was 0.8 too, but that range was 0.5 to 1.6, and it predicted the changes between one laboratory's films no better than assuming none. In–Zn and In–Ga–Zn oxides read 0.45 to 0.75, and no oxide of Hf or Zr could be checked. Other temperatures are nearly unchecked, and the cold values can be much lower still, as Si₃N₄'s was at 100 K.", "cautions": ["Some of these results are doubtful; see the notes after them."], "at_300_k_w_per_m_k": 0.67, "along_x_y_and_z_at_300_k_w_per_m_k": [0.705, 0.65, 0.655], "by_temperature_w_per_m_k": {"100 K": 0.326, "150 K": 0.457, "200 K": 0.553, "250 K": 0.621, "300 K": 0.67, "400 K": 0.731, "500 K": 0.765, "600 K": 0.786}, "notes_on_the_results": {"cautions": ["In this cell, some interpolated modes away from Γ are imaginary, and are left out."]}}, "dielectric_response": {"method": "Perturbation theory in r²SCAN+rVV10 by our DFT code, on a shifted 2×2×2 mesh, with the ions' part from the harmonic modes at Γ. One soft mode can dominate that part in a cell.", "known_error": "These weren't themselves checked against measurements. In 356 oxide cells both constants were a median 2% above those of a method in VASP, whose static constant erred by about 25% against measured oxides. That one was 1.6 to 1.8 times too high for five of nine films with much La or Zr, and only 0.4 to 0.6 of the four highest measured constants, those of Nb₂O₅, SrTa₂O₆, LaLuO₃ and a bismuth borate.", "electronic_dielectric_constant": 5.01, "static_dielectric_constant": 31.8, "mean_born_charges_e": {"O": -2.59, "Pb": 3.28, "Ti": 4.73}}, "run_times": ["r²SCAN+rVV10 relaxation, perturbation theory with a field and Allen–Feldman sums in our DFT code (99 atoms): 654 s on 16 vCPUs (AMD EPYC)."]}